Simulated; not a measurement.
{"formula": "Sr2SiO4", "space_group": "P2_1/c", "property": "point defect", "of": {"defect": "Sr vacancy", "site": ["Sr", "4e", 0.3135, 0.1579, 0.0767]}, "method": {"name": "r²SCAN supercell at one k-point, searched from several starting structures in PBEsol, corrected for its size, and set against HSE06's band edges, with the energies of the states that are stable or nearly so from a larger supercell of 252 atoms", "program": "VASP 6.6.1, with our DFT code for the band edges and the permittivity, and pydefect 0.10.1 for the correction", "known_error": "This sort of defect wasn't checked systematically, but donors' levels deeper than 0.1 eV were 0.4 eV from measured ones on average, and anion vacancies' 0.6 eV, and localised holes were up to 0.8 eV too deep; formation energies were 0.5 eV off for Schottky and Frenkel pairs, nearly all in halides, and a like calculation of neutral oxygen vacancies was 0.8 eV off; those tests had no larger supercell."}, "notes": ["The remaining notes are on the crystal's structure and ground state.", "The gap in r²SCAN is typically 20 to 30% too narrow, by our tests."], "caution": "Some of these results are doubtful; see the notes after them.", "values": {"host_band_gap_eV": 6.34, "stable_charges": [0, -1, -2], "further_charges_may_be_stable": true, "transition_levels": [{"charges": "0/-1", "above_valence_band_eV": null, "below_conduction_band_eV": null}, {"charges": "-1/-2", "above_valence_band_eV": 1.95, "below_conduction_band_eV": 4.38, "kind": "hole localised at the defect"}], "formation_energy_with_fermi_level_at_valence_band_top_eV": {"+1": 4.0, "0": 3.92, "-1": 3.98, "-2": 5.93}, "formation_energy_with_fermi_level_in_mid_gap_eV": -0.41, "growth_for_these_energies": {"favours_the_defect": "most", "chemical_potentials_from_elements_at_0_K_eV": {"Sr": -5.62}, "in_equilibrium_with": ["O₂ gas at 1000 K and 1 bar", "solid SrSiO₃ from the Materials Project"]}, "opposite_growth": {"chemical_potentials_from_elements_at_0_K_eV": {"Sr": -0.61}, "in_equilibrium_with": ["solid SrO from the Materials Project", "solid SrSi from the Materials Project"], "adds_to_formation_energy_eV": 5.01}, "unpaired_electrons": {"0": 0, "-1": 1, "-2": 0}, "capture_of_a_carrier": {"charge_before": -1, "captures": "electron", "zero_phonon_line_eV": 4.38, "relaxation_energy_eV": 1.54, "mean_phonon_energy_meV": 66, "huang_rhys_factor": 23.3, "classical_barrier_to_nonradiative_capture_eV": 1.31, "emission_peak_if_radiative_eV": 2.84, "emission_width_at_300_K_eV": 0.81}}, "structure": {"cell": {"a": 5.672, "b": 7.089, "c": 11.007, "beta": 117.84}, "sites": [["Sr", "4e", 0.0296, 0.0004, 0.3026], ["Sr", "4e", 0.3135, 0.1579, 0.0767], ["Si", "4e", 0.3394, 0.7212, 0.0812], ["O", "4e", 0.155, 0.6773, 0.6411], ["O", "4e", 0.2428, 0.6817, 0.4291], ["O", "4e", 0.2908, 0.0042, 0.5699], ["O", "4e", 0.3459, 0.2307, 0.8222]], "relaxed_in": "r²SCAN", "starting_structure": "a calculated one from the Materials Project"}, "ground_state": {"method": "r²SCAN", "program": "our DFT code", "energy_above_hull_meV_per_atom": 0, "magnetic_order": "none"}, "notes_on_the_results": {"notes": ["Charges from +2 to −2 were calculated, in a supercell of 112 atoms whose images lie 12.1 Å apart. There, at one mean-value k-point, away from Γ, VASP relaxed 90 defect structures with PBEsol, and then, with r²SCAN, the best at each charge that the defect held. A relaxation stops, often at its first step in the second functional, once it is predicted to gain under 4 meV more in the first or 8 meV in the second, and that gain is counted. One that runs out of steps may have up to 50 meV left. The size correction (after Kumagai and Oba) uses a static permittivity of 9.8 to 14.8 by axis. Each of two sites of Sr had its own search through the charges. The numbers here are for the site Sr2, on which the defect costs least in r²SCAN, to within 0.1 eV, in mid-gap.", "Aligned by the mean electrostatic potential, HSE06's valence-band top lies 0.79 eV below r²SCAN's, and its conduction-band bottom 0.13 eV above r²SCAN's, whose gap is 5.41 eV with the supercell's settings. Unless it is said below, a deep level stays put while those edges move, so its depth changes by that edge's shift.", "With r²SCAN, VASP also relaxed the states that are stable or nearly so in a larger supercell, of 252 atoms whose images lie 15.3 Å apart, and corrected them likewise. That changed their energies by +0.06 eV at +1, +0.02 eV at 0, +0.01 eV at −1 with the hole trapped and +0.03 eV at −2. The results include those changes, while the structures, the relaxation that follows a capture and any other state's energy are the first cell's. Counting from the valence-band top, the first cell alone gave (0/−1) unsettled at 0.07 eV; (−1/−2) at 1.93 eV.", "The level (0/−1) isn't settled, since if the localised hole comes out too deep, it comes out too near the valence band. The crossing (0/−2) doesn't depend on that, and lies 1.01 eV above the valence-band top. At the level (−1/−2) the hole is localised on a single O (one with 1 Si and 2 Sr neighbours). Its energy is taken from the orbital that it empties, in the distorted cell with that orbital filled, since r²SCAN would spread it out, and moves with the valence-band top from r²SCAN to HSE06. No positive state was found to be stable in the gap (though the crossing (+1/0) lies only 0.08 eV inside the valence band).", "At a charge of −2, its 6 nearest O (at first 2.40 to 2.83 Å away) move by 0.1 to 0.3 Å outwards. At a charge of 0, one O atom nearby moves 1.8 Å towards the site, and then has 1 Si at 1.63 Å, while one other O atom moves 1.8 Å, and two O have formed a bond of 1.50 Å. At a charge of −1 the defect has the localised hole. 69% of its orbital is on one O, with 24% in all on two more O nearby. The first O's bond to Si, of 1.60 Å, lengthens by 0.07 Å, and its 2 bonds to Sr, of 2.57 Å, lengthen by between 0.05 and 0.08 Å.", "At a charge of −1 the defect can capture an electron from the conduction-band bottom, which frees 4.38 eV. The atoms then move, by 4.3 amu^½ Å in mass-weighted distance, and give 1.54 eV to phonons, so the emission peaks at 2.84 eV. Of that relaxation, 0.38 eV is the correction for the cell's size, mostly for the ions' polarisation beyond it. The motion and its forces are only those within the cell. By the forces that set off that motion, the phonons' mean energy is 66 meV, and so the Huang–Rhys factor is 23. That makes the band 0.75 eV wide at half its height in the cold, and 0.81 eV at 300 K. The two states' parabolas cross 1.3 eV up, which is the classical barrier to capture without light. Any error in HSE06's gap passes into these energies. Stiff modes rule the phonons' mean energy, so the Huang–Rhys factor is a lower bound. In our tests in GaN, this method's emission peaks were 0.15 to 0.9 eV too low.", "At a charge of 0 or above, the vacancy's holes can bond the anions around it in many ways. So further starting structures brought those anions together, or moved one towards the empty site. The most promising new structures, if any, were also relaxed in r²SCAN, and count where it finds them clearly lower. A still lower one isn't ruled out. At a charge of +2, r²SCAN's own state would be stable. It is left out, since this method can't put a further hole's energy on the same footing as the trapped first one's, so the defect may well turn positive.", "The levels on the other site are only for information, and are from r²SCAN's energies in the first supercell, counted from HSE06's valence-band top. On Sr1 it costs 0.86 eV more in mid-gap, and has (0/−1) at 1.17 eV; (−1/−2) at 1.35 eV.", "These further numbers aren't settled. A state at a charge of +2 isn't counted, since this method can't put a further, loosely held hole on the same footing as the trapped first one. If it is counted, then by r²SCAN's own states, at +2, +1, 0, −1 and −2, without the trapped one, (+2/0) lies 0.29 eV above the valence-band top.", "By this method a hole also traps itself in the perfect crystal, by 1.06 eV, so no more than the rest of its depth binds it to the defect.", "These numbers aren't settled, and are only for information. Counted from the valence-band top, the runs put the level (0/−1) at 0.06 eV.", "O₂ is taken as no richer than at 1000 K and 1 bar, and all else is at 0 K. With the Fermi level less than 3.37 eV below the conduction-band bottom its energy is below zero, so it would form until it had pushed the Fermi level back.", "The charge −1 may not be stable, since its hole moves with a band edge that may lie far beyond HSE06's. Only the nearest neighbours are listed, so longer bonds may be left out. An element's sites are numbered in the order in which the structure lists them. HSE06 often makes so wide a gap too narrow, by a few tenths of an eV or, in the widest, by over 2 eV, so levels may lie further from one edge or both than is given, and one just inside the true gap may be missed. The edges' error also passes into the formation energies of charged states, and of those with a shallow or localised carrier."]}, "run_times": {"this_property": ["Our DFT code, r²SCAN single point (28 atoms, 24 k-points): 17 s on 4 vCPUs (AMD EPYC).", "Our DFT code, HSE06 single point with band energies (28 atoms, 18 k-points, bands at 6 k-points): 2.5 min on 16 vCPUs (AMD EPYC).", "Our DFT code, r²SCAN single point with band energies (28 atoms, 48 k-points, bands at 4 k-points): 12 s on 16 vCPUs (AMD EPYC).", "Our DFT code, r²SCAN DFPT Γ-point phonons, permittivity and Born charges with their ground state (28 atoms, 24 k-points, further k-points of its own for the field's response): 69 s on 16 vCPUs (AMD EPYC).", "pydefect, finite-size charge corrections, 73 runs: 2 to 12 s each on 4 vCPUs, summing to 3.2 min.", "Its runs, timed or not, include those on the perfect crystal, and any on an element, but not those behind its hull of competing phases."]}}